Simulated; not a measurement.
{"formula": "Cs4Rb3KBr8", "space_group": "R-3m", "property": "relaxed structure and formation energy", "method": {"name": "r²SCAN+rVV10", "program": "dft"}, "notes": ["A learned potential took the relaxation's first steps, and DFT finished it. No distortion of lower symmetry was looked for, except any that an order of spins or orbitals brings, so the crystal may be unstable against one.", "The hull is built from a list of measured and predicted phases of these elements, in the same method. Most of those were relaxed by a learned potential and then loosely by DFT, which in a few left the potential's cell as it was.", "A label such as Cs1 counts that element's sites, in the structure's order.", "The formation energy is relative to bcc Cs, bcc Rb, bcc K and solid Br₂.", "Our list of phases has no other structure of this formula, so none was compared.", "The gap of a halide in r²SCAN+rVV10 is typically 25 to 35% too narrow, by our tests."], "caution": "Some of these results are doubtful; see the notes after them.", "values": {"formation_energy_eV_per_atom": -1.993, "energy_above_hull_meV_per_atom": 28, "cohesive_energy_eV_per_atom": 3.14, "band_gap_eV": 4.84, "density_g_per_cm3": 3.56, "volume_Å3_per_atom": 42.79, "magnetic_order": "none", "dimensions_of_bonding": 3, "is_polar": false, "nearest_neighbours_Å": {"K–Br": 3.37, "Rb–Br": 3.42, "Cs–Br": 3.58}, "neighbours": {"Cs1": "6 Br at 3.63 Å [CsBr₆ octahedron]", "Cs2": "6 Br at 3.58 Å [CsBr₆ octahedron, angles 85 to 95°]", "Rb": "6 Br (2 at 3.42 and 4 at 3.43 Å) [RbBr₆ octahedron, angles 86 to 94°]", "K": "6 Br at 3.37 Å [KBr₆ octahedron]", "Br1": "3 Rb at 3.42 Å and 3 Cs at 3.58 Å", "Br2": "1 K at 3.37 Å, 2 Rb at 3.43 Å and 3 Cs (2 at 3.58 and 1 at 3.63 Å)"}, "lowest_mixture_of_other_formulas": [{"formula": "CsBr", "space_group": "Pm-3m", "share_of_atoms": 0.5, "formation_energy_eV_per_atom": -2.06, "structure_is_from": "the Materials Project"}, {"formula": "RbBr", "space_group": "Pm-3m", "share_of_atoms": 0.375, "formation_energy_eV_per_atom": -1.985, "structure_is_from": "the Materials Project"}, {"formula": "KBr", "space_group": "Fm-3m", "share_of_atoms": 0.125, "formation_energy_eV_per_atom": -1.979, "structure_is_from": "the Materials Project"}], "energy_above_that_mixture_meV_per_atom": 28}, "structure": {"cell": {"a": 9.854, "c": 24.42}, "sites": [["Cs", "3a", 0, 0, 0], ["Cs", "9e", 0.5, 0, 0], ["Rb", "9d", 0.5, 0, 0.5], ["K", "3b", 0, 0, 0.5], ["Br", "6c", 0, 0, 0.2446], ["Br", "18h", 0.1638, 0.8362, 0.5767]], "relaxed_in": "r²SCAN+rVV10", "before_relaxation": {"source": "a calculated one from the Alexandria database", "space_group": "R-3m", "cell": {"a": 10.117, "c": 24.799}, "sites": [["Cs", "3a", 0, 0, 0], ["Cs", "9e", 0.5, 0, 0], ["Rb", "9d", 0.5, 0, 0.5], ["K", "3b", 0, 0, 0.5], ["Br", "6c", 0, 0, 0.2452], ["Br", "18h", 0.1641, 0.8359, 0.5775]]}}, "notes_on_the_results": {"notes": ["The RbBr in the mixture lies 3 meV per atom below its usual form, which is in space group Fm-3m (COD 9009737).", "No moments survive from a start with parallel spins.", "Whether the band gap is direct is left open, since the calculated cell is nearly 4 copies of a smaller one, whose bands it folds together."], "on_the_method": {"known_error": "On compounds with a large volume per atom in our tests, it missed measured formation enthalpies by 0.06 eV per atom and volumes by 1.7% on average. Its competing phases and elements may have used any of our builds. Put on one zero, their energies agreed within 0.13 meV per atom in nine of ten, but about one magnetic run in fifty ended in another state."}}, "run_times": {"relaxation_and_ground_state": ["The learned potential PET-MAD, first guess at the structure, which DFT may not use (16 atoms): 11 s on 4 vCPUs (AMD EPYC).", "r²SCAN+rVV10 single point (16 atoms, 16 k-points, spin-polarised): 20 s on 4 vCPUs (Intel Xeon).", "r²SCAN+rVV10 relaxation, 2 runs (16 atoms): 7 s (4×4×4 k-mesh, 2 steps) and 8 s (16 k-points, 5 steps) on 16 vCPUs (AMD EPYC).", "r²SCAN+rVV10 single point with band energies (16 atoms, 16 k-points, bands at 26 k-points): 6 s on 16 vCPUs (AMD EPYC).", "r²SCAN+rVV10 single point with band energies (16 atoms, 16 k-points, bands at 4 k-points): 16 s on 4 vCPUs (Intel Xeon).", "Together these used 8.7 vCPU-minutes."]}}